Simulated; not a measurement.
{"formula": "TiVCAs", "space_group": "P-3m1", "property": "optical response and colour of a metal", "method": {"name": "r²SCAN", "program": "dft", "known_error": "In our tests on 21 metals, its reflectance near 633 nm missed the measured one by 4 percentage points in the median, but by 19 to 28 in copper, TiN and AuAl₂, and in an earlier test by 38 in VN."}, "notes": ["The spectrum is that of independent particles, without local fields or spin–orbit coupling. The free electrons' damping isn't calculated, but taken as 0.1 eV. The transitions between bands are smeared by 0.1 eV, and their lifetimes, which would smooth peaks and dips, are left out.", "A reflectance is a flat surface's at normal incidence, and the colour is that of its mirror reflection in daylight. They and ε are means over polarisations. The film is free-standing and has that mean ε, and the sunlight is AM1.5G. The sphere is far smaller than the wavelength, and a value for a range is a mean over photon energy. The dip is the lowest clear local minimum from 390 to 750 nm, and its place is only rough.", "The lowest plasmon is taken as the first energy at which ε₁ rises through zero with an ε₂ under 2, or under 5 if that zero is sharp. The strongest peak of energy loss can lie far higher. Over 8 eV ε₁ often grazes zero, so the plasmon can be many eV wide, and another zero could have counted. Its energy hasn't been tested against measurement."], "values": {"unscreened_plasma_energy_of_free_electrons_eV": 2.8, "polarisation_of_plasmon_and_onset": "none, as they are those of the mean ε", "lowest_plasmon_eV": 21.47, "interband_onset_eV": null, "reflectance_percent": {"450 nm": 41, "550 nm": 49, "633 nm": 53, "650 nm": 54}, "permittivity_at_633_nm": {"ε1": -0.03, "ε2": 19}, "dip_in_reflectance": {"wavelength_nm": 430, "reflectance_percent": 40}, "interband_ε2": {"0.5 eV": 70, "0.75 eV": 57, "1 eV": 41, "1.25 eV": 36, "1.5 eV": 31, "2 eV": 19, "3 eV": 13, "5 eV": 13}, "plasmonic_quality_−ε1/ε2_at_633_nm": 0.0, "colour_CIELAB": {"L*": 76, "a*": 3, "b*": 9, "C*": 9}, "sunlight_absorbed_by_an_opaque_piece_percent": 44, "daylight_through_a_10_nm_film_percent": 29, "width_of_hyperbolic_range_eV": 0.0, "absorption_of_a_small_sphere_in_water_um2_per_um3": {"400 to 700 nm": 15, "700 to 1350 nm": 4.7}, "mean_interband_ε2_from_800_to_2500_nm": 46}, "structure": {"cell": {"a": 3.155, "c": 11.569}, "sites": [["Ti", "2d", "1/3", "2/3", 0.0987], ["V", "2d", "1/3", "2/3", 0.4116], ["C", "1a", 0, 0, 0], ["C", "1b", 0, 0, 0.5], ["As", "2d", "1/3", "2/3", 0.7388]], "relaxed_in": "r²SCAN", "starting_structure": "a calculated one from the Open Quantum Materials Database"}, "ground_state": {"method": "r²SCAN", "program": "dft", "energy_above_hull_meV_per_atom": 0, "magnetic_order": "none"}, "notes_on_the_results": {"notes": ["The free electrons' plasma energy is 2.80 eV (2.8 across c and 2.9 along c). The mean ε₁ first rises through zero at 0.30 eV, but with an ε₂ of 97 that is too damped to count as a plasmon. The lowest zero that is sharp, or has little loss, is the plasmon at 21.47 eV.", "Up to 8 eV, the mean ε₂ of the transitions between bands has a local peak of 18 at 3.5 eV. It is already over 1 at 0.3 eV, the lowest energy that is looked at, so no onset is given. A clear window, in which it stays under 1 just above the plasmon, is looked for only where the plasmon lies under 5 eV.", "At 633 nm, by axis, ε is 2.9 + 18i across c and −6.0 + 21i along c. Depending on the polarisation, it reflects 50% across c and 60% along c, a contrast of 11 points by the unrounded values.", "The absorption of a small sphere of it in water has no strong, clear peak between 0.5 and 5 eV, but rises to 41 μm² per μm³ by 5 eV. The sphere's plasmon needs ε₁ near −3.5 and a small ε₂.", "From 1.67 eV to 2.83 eV, ε₁ is negative for one polarisation and positive for another, and that is the widest of several such stretches. But to count as hyperbolic it has to be larger in size than ε₂ in both, and no such range is 0.05 eV wide. Within that stretch it comes nearest at 2.35 eV, where ε is 3.8 + 12i across c and −4.8 + 15i along c."]}, "run_times": {"this_property": ["r²SCAN single point with independent-particle optics (8 atoms, 784 k-points, 98 bands, k·p interpolation between the k-points): 55 s on 4 vCPUs (AMD EPYC)."]}}